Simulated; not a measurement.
{"formula": "MnRuSi2", "space_group": "Pmma", "property": "plasma frequency and Fermi velocity", "method": {"name": "r²SCAN", "program": "The DFT code and BoltzTraP2 26.3.1", "known_error": "In our tests on 28 metals, its plasma frequencies missed the measured ones by 13% in the median and were mostly too high, most of all in the magnets Fe and FeSn, at 1.7 and 2.6 times the measured."}, "notes": ["BoltzTraP2 interpolated the bands from 13530 irreducible k-points. The sums over the Fermi surface are at 300 K, without spin–orbit coupling. The plasma frequency is Drude's, unscreened. All electrons are taken to have one mean free path λ, which isn't calculated. Correlations that make electrons heavier are left out.", "These are the figures of the magnetic order that is given, and can change much with that order.", "The remaining notes are on the crystal's structure and ground state.", "r²SCAN can give a metal moments that are too large, or that the real one lacks, and can choose the wrong order."], "values": {"plasma_frequency_eV": 5.21, "rms_fermi_velocity_1e5_m_per_s": 5.4, "resistivity_times_mean_free_path_1e-16_ohm_m2": 11.1, "lowest_plasma_frequency_eV": 4.14, "highest_plasma_frequency_eV": 5.87, "resistivity_times_mean_free_path_along_best_axis_1e-16_ohm_m2": 8.52, "resistivity_times_mean_free_path_along_worst_axis_1e-16_ohm_m2": 18.6, "spin_polarisation_of_current_percent": -4}, "structure": {"cell": {"a": 4.034, "b": 2.856, "c": 8.022}, "sites": [["Mn", "2e", 0.25, 0, 0.1207], ["Ru", "2e", 0.25, 0, 0.6281], ["Si", "2f", 0.25, 0.5, 0.3624], ["Si", "2f", 0.25, 0.5, 0.8854]], "relaxed_in": "r²SCAN", "starting_structure": "a calculated one from the Alexandria database"}, "ground_state": {"method": "r²SCAN", "program": "dft", "energy_above_hull_meV_per_atom": 141, "magnetic_order": "ferromagnetic"}, "notes_on_the_results": {"notes": ["The plasma frequency is 5.87 eV along b, 5.45 along a and 4.14 along c, with a root mean square of 5.21.", "The resistivity times λ is 8.52 × 10⁻¹⁶ Ω m² along b, 10.0 along a and 18.6 along c, with a harmonic mean of 11.1.", "The mean plasma frequency is 3.61 eV for the majority spin and 3.76 eV for the minority spin, which add in squares. In these sums the two spins have 0.08 and 0.33 states per eV and atom, with root-mean-square velocities of 8.26 and 4.37 × 10⁵ m/s. With one relaxation time, the current's spin polarisation is 4%, in favour of the minority spin."]}, "run_times": {"this_property": ["r²SCAN single point with band energies, 32 runs (8 atoms, 1,152 k-points, spin-polarised): from 9 s (bands at 150 k-points) to 53 s (bands at 966 k-points) on 16 vCPUs, summing to 13 min.", "BoltzTraP2, band interpolation and Boltzmann transport, 4 runs (8 atoms, 11 bands): from 10 s (150 irreducible k-points) to 44 s (2,448 irreducible k-points) on 4 vCPUs (Intel Xeon), summing to 82 s.", "BoltzTraP2, band interpolation and Boltzmann transport, 2 runs (8 atoms, 11 bands): 2.5 min (6,463 irreducible k-points) and 9.6 min (13,530 irreducible k-points) on 32 vCPUs (AMD EPYC).", "Together these used 10 vCPU-hours."]}}